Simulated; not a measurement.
{"material": "amorphous SiO₂/largely crystalline HfO₂ with an oxide layer of 50% Ta and 50% Y, at 3.6×10¹⁴ cations/cm²", "family": "thinner and thicker dipole layers between amorphous silica and largely crystalline hafnia", "design": {"dopant": "Y", "codopant": "Ta", "share": 50, "cations": 4}, "added_cations_1e14_per_cm2": {"Ta": 1.81, "Y": 1.81}, "method": "Learned potentials made this structure. NEP89 quenched the two films, and PET-MAD relaxed them, and then, with every mass set to 25 u, melted the middle of the stack at 5000 K, held it at 3200 K for 4.5 ps, cooled it to 1400 K in 9 ps and then to 100 K, and relaxed it. r²SCAN at 500 eV (PAW, Γ point, dipole correction) then relaxed it for up to 12 steps, towards 0.12 eV/Å. Atoms tagged 0 stayed where the potentials put them, and those tagged 2 moved as one body. The undoped stacks' and crystalline oxides' values were calculated beforehand in the DFT code, with the same PAW files. A threshold shift is the vacuum step of a blank, which is the same stack with a layer of HfO₂, less this stack's. The blank's layer has as many cations as this one. What HSE06 adds to the blank is taken from a blank with eight. No cell was tested for whether bonds still join the silica to the hafnia.", "check_against_measurements": "At this dose the method failed its check. With La, Al and Y, mean shifts from the blank were 0.165 V off, where predicting no shift gives 0.166, though the three came out in the measured order. From the stack with no layer, which wasn't the check's zero, they were 0.05 V off. The measured values were interpolated or scaled from other doses, and the other elements and quantities are unchecked at this one. Measured with Ta alone, in other stacks: about +0.1 V from a cap of unknown dose (Sato et al., VLSI Symposium 2008). Measured with Y alone, in other stacks: −0.14 V for 0.1 nm of its oxide, and −0.22 V for 0.7 nm (Zheng et al., IEEE Transactions on Electron Devices, 2022).", "limits": "There is no silicon channel, gate metal or fixed charge, and the layer was put at the interface by hand. The potentials have no explicit long-range electrostatics. PET-MAD's energies favour large dipoles more than r²SCAN's do, so it probably exaggerates differences between layers. The slab's free faces can set its gap. The melt's height is fixed by an assumed volume for each oxide, which the added thickness mostly repeats.", "note": "This is one small glass. Its step scatters from glass to glass by 0.6 to 1.2 V, depending on the layer, so only the mean of many is a prediction. A state's shares are as the DFT code divides it among the atoms, and another division would give other shares.", "zero_of_the_shifts": "The blank only adds HfO₂ to HfO₂, which should shift nothing, yet its vacuum step lies 0.21 ± 0.05 V from that of the stack with no layer, for an unknown cause. So the zero of these shifts is unsure by about that much, and those from the blank were mostly more negative than the measured ones. This layer's mean shift is negative from the blank and positive from the stack with no layer, so the calculation doesn't show which way it moves a threshold.", "threshold_shift_of_all_cells_V": {"mean": -0.13, "standard_error": 0.082, "cells": 127, "mean_from_the_stack_with_no_layer": 0.084}, "r2SCAN": {"vacuum_step_hafnia_less_silica_eV": -2.194, "slab_gap_eV": 3.507, "highest_filled_state_shares": {"Si": 0.02, "O": 0.95, "Hf": 0.0, "Y": 0.02, "Ta": 0.0}, "lowest_empty_state_shares": {"Si": 0.01, "O": 0.37, "Hf": 0.14, "Y": 0.01, "Ta": 0.48}, "threshold_shift_V": -0.214, "largest_force_left_eV_per_angstrom": 0.107, "dopants": {"Ta": {"effective_coordination_number": 4.29, "oxygen_bond_angstrom": 1.893, "share_of_its_oxygens_on_Si": 0.3, "share_of_its_oxygens_on_Hf": 0.7}, "Y": {"effective_coordination_number": 5.15, "oxygen_bond_angstrom": 2.276, "share_of_its_oxygens_on_Si": 0.54, "share_of_its_oxygens_on_Hf": 0.54}}, "Si_O_Si_bridges": 42, "oxygens_on_one_Si": 12, "O_O_bonds": 0}, "structure_from_the_learned_potentials": {"cell_angstrom": [10.5, 10.5, 28.0], "elements": "Si O O O O O Si O O O O O Si Si O Si O O O Si O O O Si O Si Si Si O O Si Si O Si Si Si O O O Si Si O Si O O Si O O O O O Si O Si O O O O Si O Si O Si O O O O O O O O O O O O O O O Hf Hf O O O O O Hf Hf Hf Hf O O O O O O O Hf O Hf Hf O Hf O Hf Hf O O O O O Hf O O O O O O Hf O O O Hf O O Hf Hf O Hf O O Hf O Hf Hf O Hf O O O O O O Hf Hf O O Y Y O O O O Ta Ta O O", "tags": "110111110011111110000100100001110110001000001000001010101010001011100111111222121221212111212211212222212221112112122112121111122212212211122211111111111111", "positions_angstrom": [[9.941, 2.01, 11.957], [0.183, 3.44, 12.072], [5.498, 1.942, 7.959], [7.766, 8.524, 11.683], [8.34, 1.957, 12.296], [3.431, 6.464, 10.65], [2.159, 6.296, 9.628], [8.916, 2.172, 15.07], [8.62, 5.064, 6.86], [3.021, 6.167, 8.166], [2.869, 1.985, 12.578], [7.112, 3.318, 10.567], [6.542, 9.378, 11.085], [6.98, 1.909, 11.399], [3.683, 7.265, 17.151], [10.282, 2.828, 15.62], [6.12, 5.661, 11.213], [2.45, 4.68, 5.957], [6.457, 4.384, 8.188], [3.416, 8.642, 6.421], [3.221, 0.674, 7.599], [8.114, 5.716, 9.449], [1.993, 8.897, 7.217], [6.089, 3.212, 7.137], [9.827, 4.133, 16.494], [8.752, 9.887, 7.482], [2.376, 6.126, 6.651], [6.188, 8.374, 7.972], [5.011, 3.895, 6.134], [3.846, 1.788, 10.113], [0.088, 4.988, 11.596], [4.055, 2.521, 11.556], [9.232, 0.253, 6.182], [7.492, 4.907, 10.718], [2.448, 2.612, 14.059], [0.744, 7.982, 7.743], [3.233, 3.182, 7.952], [9.786, 8.64, 7.654], [1.156, 7.558, 9.281], [7.53, 5.58, 7.976], [8.826, 3.444, 6.761], [0.48, 1.343, 7.8], [0.002, 1.269, 6.24], [3.533, 9.895, 5.39], [1.084, 5.174, 10.246], [3.462, 3.5, 6.353], [7.404, 2.807, 6.29], [4.726, 8.61, 7.354], [8.807, 0.345, 8.801], [3.287, 2.171, 5.446], [4.447, 6.418, 13.063], [3.953, 1.818, 8.501], [0.103, 0.988, 13.034], [2.821, 0.724, 5.993], [6.268, 5.625, 18.178], [9.991, 2.781, 5.833], [5.505, 2.037, 12.194], [9.069, 2.975, 8.303], [4.514, 5.686, 11.591], [6.768, 6.92, 7.554], [9.789, 1.638, 8.86], [0.836, 6.633, 6.813], [4.832, 3.643, 15.243], [7.237, 9.408, 7.308], [5.406, 9.596, 12.268], [10.238, 1.671, 10.395], [4.029, 4.126, 11.481], [3.229, 7.18, 5.74], [1.272, 0.677, 5.479], [8.843, 5.137, 11.627], [5.683, 2.294, 14.999], [6.109, 8.698, 9.593], [0.949, 5.788, 18.205], [7.052, 3.672, 16.866], [9.42, 2.059, 18.934], [10.277, 5.475, 22.56], [2.22, 5.481, 22.6], [7.788, 3.733, 20.792], [2.565, 1.747, 17.205], [1.072, 0.225, 22.18], [3.966, 0.148, 16.91], [10.314, 3.725, 20.603], [2.221, 8.974, 22.6], [3.814, 8.668, 14.926], [5.021, 5.487, 22.542], [10.137, 0.27, 18.334], [3.652, 8.98, 21.065], [10.343, 3.902, 18.445], [2.65, 5.318, 17.369], [3.85, 8.986, 18.972], [5.023, 1.986, 22.543], [1.817, 3.508, 17.915], [10.314, 7.227, 20.604], [5.063, 7.232, 20.583], [1.679, 0.191, 18.095], [8.578, 0.136, 16.99], [8.905, 5.483, 21.088], [8.183, 5.954, 14.467], [8.904, 1.983, 21.087], [1.072, 7.228, 22.182], [7.79, 7.235, 20.792], [6.313, 0.235, 22.175], [5.022, 8.984, 22.539], [2.552, 9.073, 16.909], [1.073, 3.726, 22.182], [2.534, 0.227, 20.782], [5.062, 3.73, 20.587], [9.081, 5.384, 19.0], [1.338, 9.688, 15.362], [3.9, 5.365, 18.933], [6.314, 3.734, 22.175], [8.539, 7.204, 17.014], [8.906, 9.008, 14.705], [7.462, 5.484, 22.604], [3.909, 1.956, 18.896], [2.536, 3.73, 20.785], [10.277, 8.983, 22.559], [7.6, 8.94, 16.329], [6.343, 8.998, 18.095], [2.223, 1.976, 22.6], [9.201, 9.054, 19.018], [6.314, 7.234, 22.172], [0.431, 1.751, 16.69], [0.401, 6.111, 12.636], [5.21, 7.311, 18.467], [7.436, 5.622, 16.154], [6.376, 1.705, 18.106], [3.653, 1.979, 21.068], [7.464, 1.986, 22.61], [7.786, 0.236, 20.793], [5.55, 3.686, 18.397], [7.461, 8.986, 22.606], [3.652, 5.482, 21.067], [5.136, 0.153, 18.519], [2.533, 7.23, 20.78], [8.904, 8.985, 21.086], [0.868, 8.338, 17.607], [3.598, 3.752, 14.206], [6.109, 7.385, 15.903], [5.061, 0.233, 20.586], [10.281, 1.976, 22.556], [10.312, 0.223, 20.601], [9.98, 7.232, 18.45], [7.322, 1.707, 16.185], [6.905, 0.483, 10.678], [2.843, 5.883, 15.404], [4.795, 0.088, 14.066], [9.024, 7.226, 12.913], [5.547, 5.097, 15.198], [6.488, 10.408, 15.45], [1.001, 3.173, 14.561], [0.312, 8.701, 12.845], [4.353, 6.864, 14.903], [10.495, 9.877, 14.097], [4.173, 3.602, 16.798], [2.884, 1.486, 15.134]]}, "structure_after_r2SCAN": {"cell_angstrom": [10.5, 10.5, 28.0], "elements": "Si O O O O O Si O O O O O Si Si O Si O O O Si O O O Si O Si Si Si O O Si Si O Si Si Si O O O Si Si O Si O O Si O O O O O Si O Si O O O O Si O Si O Si O O O O O O O O O O O O O O O Hf Hf O O O O O Hf Hf Hf Hf O O O O O O O Hf O Hf Hf O Hf O Hf Hf O O O O O Hf O O O O O O Hf O O O Hf O O Hf Hf O Hf O O Hf O Hf Hf O Hf O O O O O O Hf Hf O O Y Y O O O O Ta Ta O O", "tags": "110111110011111110000100100001110110001000001000001010101010001011100111111222121221212111212211212222212221112112122112121111122212212211122211111111111111", "positions_angstrom": [[10.037, 2.061, 11.942], [0.213, 3.508, 12.08], [5.498, 1.942, 7.959], [8.057, 8.69, 11.486], [8.444, 1.918, 12.321], [3.521, 6.559, 10.611], [2.22, 6.335, 9.621], [9.413, 2.447, 14.896], [8.62, 5.064, 6.86], [3.021, 6.167, 8.166], [3.02, 2.206, 12.465], [7.331, 3.414, 10.609], [6.744, 9.473, 10.989], [7.127, 1.975, 11.357], [4.307, 7.334, 16.949], [10.763, 3.092, 15.464], [6.285, 5.781, 11.089], [2.45, 4.68, 5.957], [6.457, 4.384, 8.188], [3.416, 8.642, 6.421], [3.221, 0.674, 7.599], [8.246, 5.738, 9.377], [1.993, 8.897, 7.217], [6.089, 3.212, 7.137], [10.324, 4.419, 16.324], [8.752, 9.887, 7.482], [2.376, 6.126, 6.651], [6.188, 8.374, 7.972], [5.011, 3.895, 6.134], [3.922, 1.781, 10.102], [0.235, 5.04, 11.568], [4.224, 2.626, 11.448], [9.232, 0.253, 6.182], [7.671, 5.011, 10.697], [2.887, 2.839, 13.953], [0.744, 7.982, 7.743], [3.233, 3.182, 7.952], [9.786, 8.64, 7.654], [1.17, 7.563, 9.286], [7.53, 5.58, 7.976], [8.826, 3.444, 6.761], [0.48, 1.343, 7.8], [0.002, 1.269, 6.24], [3.533, 9.895, 5.39], [1.208, 5.157, 10.211], [3.462, 3.5, 6.353], [7.404, 2.807, 6.29], [4.726, 8.61, 7.354], [8.807, 0.345, 8.801], [3.287, 2.171, 5.446], [4.721, 6.506, 12.938], [3.953, 1.818, 8.501], [0.334, 1.082, 12.951], [2.821, 0.724, 5.993], [6.921, 5.753, 18.008], [9.991, 2.781, 5.833], [5.644, 2.112, 12.127], [9.069, 2.975, 8.303], [4.683, 5.789, 11.457], [6.768, 6.92, 7.554], [9.789, 1.638, 8.86], [0.836, 6.633, 6.813], [5.37, 3.788, 15.059], [7.237, 9.408, 7.308], [5.712, 9.66, 12.257], [10.271, 1.716, 10.38], [4.249, 4.219, 11.28], [3.229, 7.18, 5.74], [1.272, 0.677, 5.479], [9.025, 5.314, 11.569], [6.206, 2.431, 14.815], [6.163, 8.731, 9.589], [1.588, 5.83, 18.271], [7.592, 3.805, 16.633], [9.946, 2.223, 18.746], [10.938, 5.616, 22.327], [2.881, 5.622, 22.366], [8.449, 3.874, 20.558], [3.103, 1.848, 17.033], [1.733, 0.366, 21.947], [4.538, 0.302, 16.656], [10.975, 3.866, 20.369], [2.882, 9.115, 22.366], [4.342, 8.761, 14.815], [5.682, 5.628, 22.308], [10.668, 0.474, 18.099], [4.313, 9.12, 20.831], [10.938, 4.028, 18.248], [3.21, 5.465, 17.249], [4.476, 9.114, 18.715], [5.684, 2.127, 22.309], [2.406, 3.627, 17.706], [10.975, 7.368, 20.37], [5.724, 7.372, 20.349], [2.172, 0.232, 17.797], [9.15, 0.286, 16.75], [9.566, 5.624, 20.854], [8.568, 6.22, 14.263], [9.565, 2.124, 20.854], [1.733, 7.368, 21.948], [8.451, 7.376, 20.558], [6.974, 0.376, 21.941], [5.682, 9.125, 22.305], [3.146, 9.146, 16.638], [1.734, 3.867, 21.948], [3.195, 0.368, 20.548], [5.723, 3.871, 20.353], [9.674, 5.525, 18.771], [1.919, 9.846, 15.131], [4.556, 5.473, 18.716], [6.975, 3.875, 21.941], [9.155, 7.352, 16.809], [9.432, 9.106, 14.496], [8.123, 5.625, 22.371], [4.471, 2.05, 18.678], [3.197, 3.871, 20.551], [10.938, 9.124, 22.326], [8.158, 9.064, 16.137], [6.995, 9.185, 17.946], [2.884, 2.117, 22.366], [9.938, 9.18, 18.754], [6.975, 7.375, 21.938], [0.904, 2.016, 16.555], [0.661, 6.16, 12.57], [5.881, 7.463, 18.181], [8.055, 5.76, 15.994], [6.953, 1.843, 17.885], [4.314, 2.12, 20.834], [8.125, 2.127, 22.376], [8.447, 0.377, 20.559], [6.15, 3.854, 18.177], [8.122, 9.127, 22.372], [4.313, 5.623, 20.834], [5.719, 0.294, 18.278], [3.194, 7.371, 20.546], [9.565, 9.126, 20.852], [1.586, 8.13, 17.178], [4.131, 3.881, 14.023], [6.648, 7.518, 15.895], [5.722, 0.374, 20.352], [10.942, 2.117, 22.322], [10.973, 0.364, 20.367], [10.63, 7.33, 18.212], [7.849, 1.843, 15.971], [6.999, 0.594, 10.566], [3.327, 5.979, 15.266], [5.228, 0.236, 14.018], [9.395, 7.455, 12.694], [6.078, 5.254, 15.019], [7.023, 10.521, 15.276], [1.48, 3.451, 14.44], [0.812, 8.812, 12.597], [4.843, 6.929, 14.773], [11.024, 9.946, 13.901], [4.742, 3.751, 16.613], [3.342, 1.691, 14.991]]}, "run_times": ["melt and quench of 2 cells with the learned potential PET-MAD, 64 runs (156 atoms): 2,221 to 5,518 s each on 4 vCPUs (AMD EPYC, Intel Xeon).", "r²SCAN relaxation, 127 runs (156 atoms): 96 to 543 s each on 16 vCPUs (AMD EPYC, Intel Xeon).", "HSE06 single point, 4 runs (156 atoms): 345 to 803 s each on 16 vCPUs (AMD EPYC, Intel Xeon)."]}